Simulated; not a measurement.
{"reaction": "Y(OEt)3 → YH(OEt)2 + MeCHO", "what": "β-Hydride elimination from OEt in triethoxoyttrium, in the gas", "ligands": {"OEt": "ethoxo"}, "about": "Each species is calculated as one uncharged molecule in vacuum, in its lowest form found, whatever its form in a real solid, liquid or vapour. Molecules are chosen to fill series, and some have never been made.", "series": ["β-Hydride elimination from OEt in M(OEt)3, in the gas", "β-Hydride elimination from X in YX3, in the gas"], "method": {"program": "The DFT code, in Gaussian basis sets, with all electrons and scalar relativity (X2C).", "structures": "Shapes, conformers and spins were searched with the learned potential OrbMol-v2. The lowest few of each spin were then relaxed in PBE0-D3(BJ), which also gave the harmonic vibrations. That used x2c-TZVPPall on C and H, and the energies' basis on other atoms.", "energies": "Single points on those structures, each with a search for lower electronic states, in x2c-TZVPPall (quadruple zeta from K on) with added diffuse functions, and with no counterpoise correction. Open shells are unrestricted, and so is a singlet where that lowers it. Each species has the spin that is lowest in ωB97M-V, which is the main method. ωB97M(2) is a double hybrid.", "CCSD(T)": "On restricted Hartree–Fock orbitals, in x2c-TZVPPall, plus MP2's change on going to x2c-QZVPPall with added diffuse functions. Hf to Hg instead have cc-pwCVTZ-PP and cc-pwCVQZ-PP, with core potentials. The valence is correlated, with any shells just under it, and the rest is frozen. It isn't extrapolated to a complete basis.", "thermal_terms": "An ideal gas at 1 bar, of rigid rotors with PBE0-D3(BJ)'s unscaled harmonic vibrations. The entropy of modes under about 100 cm⁻¹ is damped by Grimme's formula. Only one conformer counts, so entropies and free energies of floppy molecules are rough. All the methods share these terms, and the spin–orbit shift.", "charges_and_bond_orders": "Intrinsic charges and spin populations come from the DFT code's own form of intrinsic atomic orbitals, and bond orders are Wiberg–Mayer indices in similar orbitals.", "spin_orbit_coupling": "Its shift is that of self-consistent two-component PBE0, in a triple-zeta basis with spin–orbit core potentials on heavy atoms. A light degenerate radical has its first-order lowering instead, and a free F, Cl or Br atom has its hydride's shift plus that lowering (an atom's from the DFT code's built-in PBE atom)."}, "check_against_measurements": "This kind of step is unchecked, as the check had no such case. On 16 measured enthalpies of reductive elimination (of H2, CH4, SiH4 or a halogen, mostly from groups 13 and 14), ωB97M-V is off by a mean of 11 kJ/mol (3.7%), and passes the marks that were set beforehand.", "check_of_the_search": "Of 139 random reactions that were searched again, with 2.5 times the effort and other random starts, 0 of 263 species and 2 of 32 saddles came out over 4 kJ/mol lower. The largest fall in a barrier was 41 kJ/mol (13%). The reaction enthalpies moved by a mean of 0.1 kJ/mol (0.04%). That leaves out 1 whose repeat hadn't ended.", "products_less_reactants": {"enthalpy_at_298_K_kJ_per_mol": {"ωB97M-V": 237.8, "PBE0-D3(BJ)": 246.0, "r²SCAN-D4": 245.1, "ωB97M(2)": 241.6, "CCSD(T)": 243.8}, "agreement": "The 5 values agree on its sign. They span 8 kJ/mol, or 3% of ωB97M-V's.", "its_parts_kJ_per_mol": {"ωB97M-V electronic energy": 261.1, "spin–orbit shift": 0.0, "PBE0-D3(BJ) zero-point energy": -24.7, "heating to 298 K": 1.5}, "PBE0-D3(BJ)_entropy_at_298_K_J_per_mol_K": 169, "ωB97M-V_Gibbs_energy_at_1_bar_kJ_per_mol": {"298 K": 188, "500 K": 151, "700 K": 113}, "D3(BJ)_dispersion's_part_of_PBE0's_value_kJ_per_mol": 5.3}, "barrier": {"path": "One step, in the reactant's spin, in which a hydrogen moves from the ligand's β carbon to the centre, through a four-membered ring. No other mechanism was searched, and one may be faster.", "search": "It's the lowest found in 48 tries with the learned potential OrbMol-v2, refined in PBE0-D3(BJ). It was followed downhill to both sides in PBE0-D3(BJ) too.", "check_against_measurements": "This reaction counts as unchecked, as the check had too few cases like it. A check on 9 measured activation energies (of β-hydride elimination from alkyls of B, Al and Ga, and of the decay of SiH4, Si2H6 and GeH4) missed its marks, as only 5 gave a saddle in PBE0. With ωB97M-V added for such saddles, 9 of the same cases give one, and ωB97M-V is off by a mean of 10 kJ/mol (6.3%), and most on Si2H6, whose saddle lies under its products. Its changes between like molecules are 83% off, and too few are clear for a verdict.", "notes": ["In enthalpy the saddle lies below the separate products, so parting those takes more than this barrier."], "from_the_separate_reactants_to_the_saddle_without_tunnelling": {"enthalpy_at_298_K_kJ_per_mol": {"ωB97M-V": 140.2, "PBE0-D3(BJ)": 150.3, "r²SCAN-D4": 144.0, "ωB97M(2)": 144.6, "CCSD(T)": 145.2}, "agreement": "The 5 values agree on its sign. They span 10 kJ/mol, or 7% of ωB97M-V's.", "its_parts_kJ_per_mol": {"ωB97M-V electronic energy": 160.2, "spin–orbit shift": 0.0, "PBE0-D3(BJ) zero-point energy": -19.6, "heating to 298 K": -0.3}, "PBE0-D3(BJ)_entropy_at_298_K_J_per_mol_K": -17, "ωB97M-V_Gibbs_energy_at_1_bar_kJ_per_mol": {"298 K": 145, "500 K": 148, "700 K": 151}, "D3(BJ)_dispersion's_part_of_PBE0's_value_kJ_per_mol": -4.1}, "saddle_in_PBE0-D3(BJ)": {"imaginary_wavenumber_cm⁻¹": 175, "breaking": [{"bond": "C–H", "length_Å": 2.858, "order": 0.03}, {"bond": "Y–O", "length_Å": 2.346, "order": 0.31}], "forming": [{"bond": "Y–H", "length_Å": 2.053, "order": 0.7}], "moving_hydrogen's_intrinsic_charge_e": -0.47, "centre's_intrinsic_charge_e": 1.25, "atoms_Å": "Y 0.000 0.000 0.000; C 1.282 -0.156 -3.893; C 1.789 0.749 -2.787; O 1.113 0.545 -1.595; H 1.407 -1.205 -3.616; H 1.826 0.020 -4.825; H 0.220 0.022 -4.077; H 1.684 1.798 -3.101; H 2.864 0.577 -2.642; C -1.814 0.512 3.042; C -1.206 1.645 2.315; O -1.129 1.738 1.099; H -2.667 0.891 3.615; H -2.130 -0.284 2.369; H -1.086 0.131 3.761; H -0.843 2.487 2.925; H 0.984 -0.118 1.798; C -3.278 -2.672 0.665; C -2.203 -2.559 -0.399; O -1.341 -1.505 -0.146; H -2.826 -2.835 1.647; H -3.952 -3.506 0.456; H -3.872 -1.756 0.706; H -2.679 -2.435 -1.382; H -1.641 -3.503 -0.444"}}, "rates": {"method": "Transition-state theory for this one path, with no tunnelling or recrossing. It's capped where the step or its reverse would outrun the collisions of hard spheres 5 Å across. It's the forward rate alone, in the high-pressure limit, so a small molecule at a reactor's pressure can be far slower, and a surface far faster. The rates aren't checked against measurements, and an error of 10 kJ/mol changes one 8-fold at 300 °C. The methods share their entropies, whose error can be tenfold too, and isn't in the spread.", "200 °C": {"log10_of_the_rate_per_s": {"ωB97M-V": -7.4, "PBE0-D3(BJ)": -8.3, "r²SCAN-D4": -8.2, "ωB97M(2)": -7.8, "CCSD(T)": -8.0}, "spread_across_methods_in_powers_of_ten": 0.9, "in_ωB97M-V": {"set_by": "the products' parting", "ΔH_kJ_per_mol": 237, "log10_of_the_prefactor_of_exp(−ΔH/RT)_per_s": 18.9}}, "300 °C": {"log10_of_the_rate_per_s": {"ωB97M-V": -2.7, "PBE0-D3(BJ)": -3.5, "r²SCAN-D4": -3.4, "ωB97M(2)": -3.1, "CCSD(T)": -3.3}, "spread_across_methods_in_powers_of_ten": 0.7, "in_ωB97M-V": {"set_by": "the products' parting", "ΔH_kJ_per_mol": 237, "log10_of_the_prefactor_of_exp(−ΔH/RT)_per_s": 18.9}}, "400 °C": {"log10_of_the_rate_per_s": {"ωB97M-V": 0.6, "PBE0-D3(BJ)": -0.1, "r²SCAN-D4": 0.0, "ωB97M(2)": 0.3, "CCSD(T)": 0.1}, "spread_across_methods_in_powers_of_ten": 0.6, "in_ωB97M-V": {"set_by": "the products' parting", "ΔH_kJ_per_mol": 236, "log10_of_the_prefactor_of_exp(−ΔH/RT)_per_s": 18.9}}}, "species": [{"species": "Y(OEt)3", "name": "triethoxoyttrium", "formula": "C6H15O3Y", "spin": "singlet", "starts_relaxed": {"by the learned potential": 48, "by DFT, until clearly higher": 3}, "in_PBE0-D3(BJ)": {"bonds_to_the_centre": [{"ligand": "OEt", "count": 3, "distances_Å": {"Y–O": 2.026}, "bond_order": 0.88, "relaxed_force_constant_N_per_m": 291, "ligand's_intrinsic_charge_e": -0.48}], "angles_degrees": {"O–Y–O": [120]}, "centre's_charge_e": {"intrinsic": 1.43, "Bader": 2.24}, "dipole_moment_D": 0.07, "highest_filled_level_eV": -7.09, "orbital_gap_eV": 5.71, "zero_point_energy_kJ_per_mol": 547.0, "entropy_at_298_K_J_per_mol_K": 557, "strongest_harmonic_infrared_bands_[cm⁻¹,km/mol]": [[515, 163], [1195, 1368], [2978, 342], [3002, 130], [3118, 236]], "atoms_Å": "Y 0.000 0.000 0.000; C 3.583 0.639 -2.094; C 2.152 0.981 -2.460; O 1.260 0.592 -1.473; H 3.869 1.137 -1.165; H 4.274 0.955 -2.880; H 3.695 -0.438 -1.954; H 1.896 0.495 -3.413; H 2.073 2.064 -2.631; C -1.543 1.493 3.584; C -0.163 1.654 2.978; O -0.053 1.001 1.759; H -2.304 1.910 2.921; H -1.771 0.436 3.741; H -1.610 2.006 4.547; H 0.057 2.724 2.851; H 0.589 1.265 3.679; C -2.753 -2.993 0.937; C -2.058 -2.693 -0.376; O -1.203 -1.605 -0.276; H -2.021 -3.218 1.715; H -3.423 -3.850 0.838; H -3.342 -2.133 1.264; H -2.813 -2.502 -1.152; H -1.498 -3.580 -0.703"}}, {"species": "YH(OEt)2", "name": "diethoxohydridoyttrium", "formula": "C4H11O2Y", "spin": "singlet", "starts_relaxed": {"by the learned potential": 32, "by DFT, until clearly higher": 3}, "in_PBE0-D3(BJ)": {"bonds_to_the_centre": [{"ligand": "H", "count": 1, "distances_Å": {"Y–H": 2.029}, "bond_order": 0.74, "relaxed_force_constant_N_per_m": 106, "ligand's_intrinsic_charge_e": -0.47}, {"ligand": "OEt", "count": 2, "distances_Å": {"Y–O": 2.004}, "bond_order": 0.95, "relaxed_force_constant_N_per_m": 299, "ligand's_intrinsic_charge_e": -0.44}], "angles_degrees": {"H–Y–O": [117, 118], "O–Y–O": [121]}, "centre's_charge_e": {"intrinsic": 1.34, "Bader": 2.16}, "dipole_moment_D": 3.06, "highest_filled_level_eV": -6.46, "orbital_gap_eV": 4.93, "zero_point_energy_kJ_per_mol": 376.6, "entropy_at_298_K_J_per_mol_K": 463, "strongest_harmonic_infrared_bands_[cm⁻¹,km/mol]": [[526, 253], [1186, 527], [1214, 390], [1394, 368], [2993, 198]], "atoms_Å": "Y 0.000 0.000 0.000; H -1.067 -0.356 1.689; C 0.825 2.999 -2.612; C -0.427 2.846 -1.772; O -0.408 1.679 -1.016; H 0.792 3.921 -3.197; H 0.930 2.160 -3.303; H 1.713 3.029 -1.976; H -0.531 3.713 -1.106; H -1.310 2.847 -2.424; C 4.012 -0.086 -0.634; C 3.107 -1.275 -0.384; O 1.789 -0.887 -0.166; H 4.008 0.585 0.227; H 3.674 0.476 -1.508; H 5.041 -0.409 -0.810; H 3.153 -1.957 -1.244; H 3.473 -1.840 0.483"}}, {"species": "MeCHO", "name": "acetaldehyde", "formula": "C2H4O", "smiles": "CC=O", "spin": "singlet"}], "run_times": ["search over shapes, conformers and spins, with the learned potential OrbMol-v2, 3 runs (7 to 25 atoms): 18 to 136 s each on 4 vCPUs (AMD EPYC).", "PBE0-D3(BJ) relaxations and vibrations, in the DFT code (25 atoms): 295 s on 16 vCPUs (AMD EPYC).", "single points in four functionals, with PBE0's charges and bond orders, in the DFT code, 2 runs (25 atoms): 121 to 137 s each on 16 vCPUs (AMD EPYC).", "PBE0-D3(BJ) relaxations and vibrations, in the DFT code (18 atoms): 382 s on 8 vCPUs (AMD EPYC).", "single points in four functionals, with PBE0's charges and bond orders, in the DFT code (18 atoms): 109 s on 8 vCPUs (AMD EPYC).", "PBE0-D3(BJ) relaxations and vibrations, in the DFT code (7 atoms): 23 s on 4 vCPUs (AMD EPYC).", "single points in four functionals, with PBE0's charges and bond orders, in the DFT code (7 atoms): 18 s on 4 vCPUs (AMD EPYC).", "PBE0 single points without and with spin–orbit coupling, in the DFT code, 3 runs (18 to 25 atoms): 12 to 25 s each on 8 vCPUs (AMD EPYC, Intel Xeon).", "CCSD(T) in a triple-zeta basis, and MP2 in a quadruple-zeta one, in the DFT code, 2 runs (25 atoms): 31 to 33 s each on one H200.", "CCSD(T) in a triple-zeta basis, and MP2 in a quadruple-zeta one, in the DFT code (18 atoms): 388 s on 16 vCPUs (AMD EPYC).", "PBE0 single points without and with spin–orbit coupling, in the DFT code (7 atoms): 4 s on 4 vCPUs (AMD EPYC).", "CCSD(T) in a triple-zeta basis, and MP2 in a quadruple-zeta one, in the DFT code (7 atoms): 10 s on 4 vCPUs (AMD EPYC).", "search for the saddle point, with the learned potential OrbMol-v2 (25 atoms): 842 s on 4 vCPUs (AMD EPYC).", "PBE0-D3(BJ) saddle search and vibrations, in the DFT code (25 atoms): 491 s on 16 vCPUs (AMD EPYC)."]}